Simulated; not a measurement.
{"formula": "Ti2Co2IrPtZn2", "space_group": "P-4m2", "property": "Mössbauer parameters", "of": {"nucleus": "193Ir"}, "method": {"name": "r²SCAN", "program": "dft", "known_error": "These runs use the DFT code's usual PAW data, as the ground state did."}, "notes": ["The hyperfine field rests on the calculated magnetic order, leaves out its orbital and dipolar parts, which can be as large, and isn't given as a value. It has hardly been tested at this nucleus, and may be several times off.", "Spin–orbit coupling is left out, which can move the gradients at and beside Ir and Pt. In our tests it moved some heavy elements' by next to nothing, and Bi's in Bi₂Se₃ by over half.", "The gradients are those of the magnetic state, whose order, uneven filling of the orbitals or slight distortion can give a site a gradient or an asymmetry that the structure's symmetry forbids.", "The remaining notes are on the crystal's structure and ground state.", "r²SCAN can give a metal moments that are too large, or that the real one lacks, and can choose the wrong order."], "structure": {"cell": {"a": 4.24, "c": 6.014}, "sites": [["Ti", "2g", 0, 0.5, 0.2441], ["Co", "1a", 0, 0, 0], ["Co", "1c", 0.5, 0.5, 0.5], ["Ir", "1b", 0.5, 0.5, 0], ["Pt", "1d", 0, 0, 0.5], ["Zn", "2g", 0, 0.5, 0.7505]], "relaxed_in": "r²SCAN", "starting_structure": "a calculated one from the Open Quantum Materials Database"}, "values": {"sites": {"Ir": {"isomer_shift_mm_per_s": 1.07, "quadrupole_splitting_mm_per_s": -0.25, "Vzz_1e21_V_per_m2": -1.63, "asymmetry": 0.01, "Vzz_axis": "along c", "contact_hyperfine_field_T": null}}}, "ground_state": {"method": "r²SCAN", "program": "dft", "energy_above_hull_meV_per_atom": 0, "magnetic_order": "antiferromagnetic"}, "notes_on_the_results": {"notes": ["The parameters are for atoms at rest. Velocities are for the γ ray of 73 keV. The splitting has the sign of eQVzz, for the ground level's tabulated quadrupole moment Q of +751 mb (Stone, IAEA, INDC(NDS)-0833, 2021).", "At Ir, a coarser mesh of k-points changes the quadrupole splitting by 0.06 mm/s.", "At Ir the calculation gives a contact hyperfine field of size 9.4 T.", "By Löwdin's projections in the DFT code, Ir's d orbitals hold 8.19 electrons, and dxy + dx²−y² − (dxz + dyz)/2 − dz² is −0.01, with z along the axis of Vzz. These counts move charge from anions to cations, so they compare only between sites with like neighbours, and to about 0.03 electron. A positive imbalance makes Vzz more positive, but uneven p orbitals, which aren't counted, often outweigh it.", "The isomer shift is against Ir metal, from the density at the nucleus by a straight line that is fitted to the measured shifts of 7 sites. So few sites make the known error itself unsure, and five of them are complex ions, which we calculated in salts of our own choice."]}, "run_times": {"this_property": ["r²SCAN single point with electric field gradients (16 atoms, 896 k-points, spin-polarised): 3.4 min on 16 vCPUs (Intel Xeon).", "r²SCAN single point with electric field gradients on a coarser k-mesh as a check (16 atoms, 392 k-points, spin-polarised): 1.8 min on 16 vCPUs (Intel Xeon).", "r²SCAN single point (16 atoms, 392 k-points, spin-polarised): 2.3 min on 16 vCPUs (AMD EPYC).", "Together these used 2.0 vCPU-hours."]}}